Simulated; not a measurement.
{"series": "SiH2Cl2* → SiHCl2* + H* on IrSi(011)", "what_changes": "the layer that covers the face", "about": "These values are gathered from the members' own records, and the series may have further members that aren't given here. A pair of members is compared in the methods that have both. The methods disagree on it if two put it in opposite orders, each by more than any stated margin, and it's otherwise too close to tell if one is within that margin. Signs are counted likewise. A percentage is null where the mean size is within the margin. Agreement between methods doesn't show that they're right.", "quantities": [{"quantity": "the top above the free molecule, in eV", "methods_and_checks": ["Plane-wave PAW DFT. rev-vdW-DF2 made the structures and vibrations, from starts that learned potentials proposed, and r²SCAN+rVV10, optB88-vdW and RPBE are single points on those structures. optB88-vdW is close kin to rev-vdW-DF2, so their agreement shows little. RPBE has no dispersion, so it binds large fragments too weakly, to the slab and to each other. A star marks what is adsorbed. Energies are electronic, with no zero-point energy unless they say so. PET-MAD ran with D3 dispersion. A covered cell keeps its whole layer, and no barrier to getting through that is counted. Against 15 barriers of small molecules on Ru, Rh, Ir and NiAl, derived from measurements (three are those of functionals that match molecular beams, one of them RPBE), the mean absolute error was 0.41 eV (46% of the mean size) in rev-vdW-DF2, 0.50 (55%) in r²SCAN+rVV10, 0.35 (39%) in optB88-vdW and 0.16 (18%) in RPBE. On average rev-vdW-DF2 put the 7 from the gas 0.56 eV (77%) too low, the 5 splittings on the surface 0.29 eV (31%) too low and the 3 recombinations 0.28 eV (22%) too high. In rev-vdW-DF2, 29 differences between them of over 0.2 eV (0.87 on average) were 58% off, and 86% had the right sign. So rev-vdW-DF2 missed our pass mark (0.2 eV and 25%, with differences under 50% off and 85% right in sign). RPBE met it. Trends between faces are barely tested. No measured case had a halogen, a precursor or a large ligand, or was on Mo or a silicide. That check is of clean faces. Among spectators only two values were checked, water's binding among O on Ru and CO's barrier to burning among O on Rh (with 0.44 of a layer, against the measured 0.5), and the mean absolute error was 0.18 eV (20% of the mean size) in rev-vdW-DF2, 0.33 (37%) in r²SCAN+rVV10, 0.18 (21%) in optB88-vdW and 0.27 (30%) in RPBE. These are too few for a pass."], "members": [{"member": "none", "rev-vdW-DF2": -0.41, "r²SCAN+rVV10": -0.51, "optB88-vdW": -0.39, "RPBE": 0.37}, {"member": "CH2CHCH2*, 4 in the cell, or 2.5 a nm²", "note": "Its own record lists doubts.", "r²SCAN+rVV10": 0.34, "optB88-vdW": 0.3, "RPBE": 1.61}, {"member": "PF3*, 7 in the cell, or 4.4 a nm²", "note": "Its own record lists doubts.", "rev-vdW-DF2": 0.29, "r²SCAN+rVV10": 0.02, "optB88-vdW": 0.22, "RPBE": 1.76}, {"member": "F*, 8 in the cell, or 5.1 a nm²", "note": "Its own record lists doubts.", "rev-vdW-DF2": -0.5, "r²SCAN+rVV10": -0.64, "optB88-vdW": -0.56, "RPBE": 0.47}, {"member": "Si*, 12 in the cell, or 7.6 a nm²", "note": "Its own record lists doubts.", "rev-vdW-DF2": -0.27, "r²SCAN+rVV10": -0.3, "optB88-vdW": -0.28, "RPBE": 0.54}, {"member": "Cl*, 14 in the cell, or 8.9 a nm²", "note": "Its own record lists doubts.", "rev-vdW-DF2": 0.57, "r²SCAN+rVV10": 0.4, "optB88-vdW": 0.7, "RPBE": 2.2}, {"member": "F*, 16 in the cell, or 10.2 a nm²", "note": "Its own record lists doubts. ", "rev-vdW-DF2": 0.34, "r²SCAN+rVV10": 0.21, "optB88-vdW": 0.33, "RPBE": 1.56}, {"member": "Ir*, 30 in the cell, or 19.1 a nm²", "note": "The saddle's mode hardly changes the reacting Si–H distance, so it's mainly another motion, such as a turn, a slide or an approach to the slab. Its own record lists doubts.", "rev-vdW-DF2": -0.64, "r²SCAN+rVV10": -0.82, "optB88-vdW": -0.67, "RPBE": 0.36}]}]}